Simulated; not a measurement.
{"formula": "TlCaO2Br", "space_group": "P2_1/m", "property": "relaxed structure and formation energy", "method": {"name": "r²SCAN", "program": "our DFT code", "known_error": "On oxides and halides in our tests, it missed measured formation enthalpies by 0.07 eV per atom and volumes by 1% on average. Its competing phases and elements may have used any of our builds. Put on one zero, their energies agreed within 0.13 meV per atom in nine of ten, but about one magnetic run in fifty ended in another state."}, "notes": ["A learned potential took the relaxation's first steps, and DFT finished it. No distortion of lower symmetry was looked for, except any that an order of spins or orbitals brings, so the crystal may be unstable against one.", "The values with spin–orbit coupling rest on a further run, with no atom moved. All the others leave it out. In our tests on six compounds, our DFT code and VASP differed by 0.01 eV per atom on average in the coupling's effect on the formation energy.", "The hull is built from a list of measured and predicted phases of these elements, in the same method. Most of those were relaxed by a learned potential and then loosely by DFT, which in a few left the potential's cell as it was.", "Without spin–orbit coupling, which lowers free atoms of Tl, Pb, Bi and Po, the cohesive energy is too high.", "A label such as O1 counts that element's sites, in the structure's order.", "The formation energy is relative to hcp Tl, fcc Ca, solid Br₂ and O₂ molecules.", "Our list of phases has no other structure of this formula, so none was compared.", "The gap in r²SCAN is typically 20 to 30% too narrow, by our tests."], "values": {"formation_energy_eV_per_atom": -1.715, "energy_above_hull_meV_per_atom": 24, "cohesive_energy_eV_per_atom": 3.95, "band_gap_eV": 2.01, "gap_is_direct": false, "least_direct_gap_eV": 2.42, "density_g_per_cm3": 5.28, "volume_Å3_per_atom": 22.43, "magnetic_order": "none", "formation_energy_with_spin_orbit_eV_per_atom": -1.7, "band_gap_with_spin_orbit_eV": 2.0, "least_direct_gap_with_spin_orbit_eV": 2.42, "dimensions_of_bonding": 3, "is_polar": false, "nearest_neighbours_Å": {"Tl–O": 2.06, "Ca–O": 2.29, "Tl–Br": 2.84}, "neighbours": {"Tl": "4 O (1 at 2.06, 1 at 2.09 and 2 at 2.35 Å, the nearest two 161° apart) and 1 Br at 2.84 Å", "Ca": "4 O (1 at 2.29, 2 at 2.34 and 1 at 2.41 Å) and 3 Br (1 at 3.17 and 2 at 3.19 Å)", "Br": "1 Tl at 2.84 Å and 3 Ca (1 at 3.17 and 2 at 3.19 Å)", "O1": "3 Tl (1 at 2.09 and 2 at 2.35 Å) and 1 Ca at 2.41 Å", "O2": "1 Tl at 2.06 Å and 3 Ca (1 at 2.29 and 2 at 2.34 Å)"}, "shortest_distances_of_other_pairs_Å": {"Tl–Tl": 3.29, "Tl–Ca": 3.41, "Ca–Ca": 3.65}, "lowest_mixture_of_other_formulas": [{"formula": "Tl2CaO4", "space_group": "Cmcm", "share_of_atoms": 0.7, "formation_energy_eV_per_atom": -1.493, "structure_is_from": "the Materials Project"}, {"formula": "CaBr2", "space_group": "R-3m", "share_of_atoms": 0.3, "formation_energy_eV_per_atom": -2.313, "structure_is_from": "Alexandria"}], "energy_above_that_mixture_meV_per_atom": 24}, "structure": {"cell": {"a": 6.595, "b": 4.226, "c": 8.05, "beta": 91.43}, "sites": [["Tl", "2e", 0.0711, 0.25, 0.1465], ["Ca", "2e", 0.1901, 0.25, 0.6038], ["Br", "2e", 0.4692, 0.25, 0.2883], ["O", "2e", 0.0804, 0.25, 0.8866], ["O", "2e", 0.9616, 0.25, 0.3842]], "relaxed_in": "r²SCAN", "before_relaxation": {"source": "a calculated one from the Alexandria database", "space_group": "P2_1/m", "cell": {"a": 6.697, "b": 4.283, "c": 8.163, "beta": 92.58}, "sites": [["Tl", "2e", 0.0732, 0.25, 0.1479], ["Ca", "2e", 0.1855, 0.25, 0.6052], ["Br", "2e", 0.4646, 0.25, 0.2918], ["O", "2e", 0.0723, 0.25, 0.8851], ["O", "2e", 0.9578, 0.25, 0.3841]]}}, "notes_on_the_results": {"notes": ["Through its 1 Br and 4 O, Tl shares edges with 2 Tl and 3 Ca, and corners with 2 Tl (Tl–O–Tl 128°) and 3 Ca. Through its 3 Br and 4 O, Ca shares edges with 3 Tl and 6 Ca, and corners with 3 Tl.", "The CaBr₂ in the mixture lies 8 meV per atom below a measured form, which is in space group Pnnm (COD 4031227).", "No moments survive from a start with parallel spins.", "The band gap is indirect, from a point near k = (0, 0.42, 0) to Γ. The least direct gap lies at Γ. Here k is in the reciprocal axes of the conventional cell."]}, "run_times": {"relaxation_and_ground_state": ["The learned potential PET-MAD, first guess at the structure, which DFT may not use (10 atoms): 14 s on 4 vCPUs (Intel Xeon).", "Our DFT code, r²SCAN single point, 3 runs (10 atoms): from 9 s (32 k-points) to 23 s (180 k-points) on 4 vCPUs (Intel Xeon), summing to 54 s.", "Our DFT code, r²SCAN relaxation (10 atoms, 48 k-points, 7 steps): 17 s on 4 vCPUs (Intel Xeon).", "Our DFT code, r²SCAN single point with band energies (10 atoms, 48 k-points, bands at 109 k-points): 3 s on 16 vCPUs (AMD EPYC).", "Our DFT code, r²SCAN single point with band energies (10 atoms, 48 k-points, bands at 14 k-points): 8 s on 4 vCPUs (Intel Xeon).", "Our DFT code, r²SCAN+SOC single point with band energies (10 atoms, 32 k-points, bands at 15 k-points): 5 s on 16 vCPUs (AMD EPYC).", "Together these used 8.3 vCPU-minutes."]}}